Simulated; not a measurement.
{"film": "amorphous In–Ga–Zn oxide (In:Ga:Zn = 1:3:6)", "defect": "an oxygen vacancy", "method": "Plane-wave PAW DFT in VASP 6.6.1, with the potentials In_d, Ga_d_GW, Zn, O and H, at 450 eV, in a periodic amorphous cell of about 72 metal atoms, made self-consistent at the one k-point (¼, ¼, ¼). Each run begins with a rough one in PBEsol, which in a charged cell gives a BRMIX warning, as it starts from neutral atoms. Every run is a single point at a structure that r²SCAN relaxed in our DFT code, in a cell that a learned potential had quenched. A defect's structure is a minimum from a search about one site. It needn't be the lowest there, nor its charge the stable one. The cell has one defect for about 100 O, and a uniform background cancels any charge. Its O are matched to the perfect film's by the least movement, which also names any vacant site, and a distance from the defect is from the nearest of that site and its H. The O K edge is the absorption of X-rays by one O's 1s electron, in the dipole approximation, as the mean of three polarisations. The cell is made self-consistent, without spin, with a whole 1s electron or half of one taken from that O and from the cell, in the meta-GGA r²SCAN or LAK. With that density held, the empty levels are found at four special k-points. A line's energy is its level, plus the cost in total energy of the whole hole in the same functional, plus one constant for each method, which puts crystalline ZnO's highest peak at 537.6 eV, the median of seven published spectra, which span 1.1 eV. Lines are Gaussians, 1 eV wide at half height, and there are no vibrations or excitations of a second electron. Everything is for 528 to 548 eV. The edge is where the cross-section first reaches 0.25 Mb, the mean energy is weighted by it, and a peak is a maximum that stands out by 3% of the highest. An initial-state shift is the depth of r²SCAN's 1s level with no hole, less the mean in the perfect cell. For that, the levels of the half of the atoms that lie furthest from the defect are aligned with the perfect cell's. The O is the hydroxyl's, or at a vacancy the one within 4 Å whose level the vacancy changes most, up or down. It's compared with the O at the same site of the perfect film. A film's spectrum would be the mean over all its O. The initial-state shifts aren't corrected for the charged defect's periodic images or background. In, Ga and Zn count as bonded to O within 2.65, 2.35 and 2.5 Å, and to H within 2.45, 2.2 and 2.25, and H to O within 1.3.", "film's_making": "The film is modelled by 8 cubic, periodic and stoichiometric cells of 154 atoms, with no surface and no hydrogen of their own. A learned potential cooled each from a melt, at 10 K/ps from 1,900 to 700 K, at no pressure. r²SCAN relaxed the cells to zero pressure, though a cube keeps a shear stress of about 1 GPa, and aged them: it put a vacancy (neutral, and +2) or a proton at each O, or a hydride beside each metal atom, relaxed, undid that and relaxed again, and kept any form that was over 0.04 eV lower with no O–O or metal–metal bond. A wider search can still find lower ones. A sputtered or ALD film isn't made so, and its structure may differ.", "known_errors": "At three sites in r²SCAN with a whole hole, a 3×3×3 mesh in place of the four k-points changed the cross-section by 1% on average, and moved the edge and peaks by at most 0.1 eV, though a faint peak can come or go. No larger cell was tried, and no second code has repeated a spectrum.", "lab_check": "Six measured peaks of crystalline β-Ga₂O₃, In₂O₃ and Mg(OH)₂ were compared with our nearest ones. On the scale that we had fixed beforehand, from the highest peaks of ZnO and MgO, r²SCAN's with a whole hole were 1.0 eV off on average, or 30% of the peaks' spacing, which misses our bar of 15%. That matched different peaks of MgO, so after seeing the spectra we set the scale here on ZnO alone. On it the miss is 0.5 eV (15%) with a whole hole in either functional, which is no fresh test. Half a hole does as well on the oxides, but gives no separate first peak in the hydroxide. The heights weren't checked, and we found no measured spectrum of a film like these or of a defect.", "series": "O K edges: oxygen vacancies in amorphous In–Ga–Zn oxide (In:Ga:Zn = 1:3:6)", "cell": {"name": "cell 4, site 70, from a later search", "atoms_with_no_defect": "In7 Ga21 Zn42 O84", "side_Å": 12.47, "film's_density_g/cm³": 5.44}, "charge": "+2", "metals_about_the_vacant_site_in_the_perfect_film": "GaZn2", "atoms_within_4_Å_of_the_defect_or_described_below,_by_their_numbers_in_this_cell,_xyz_in_Å": "the vacant site: 0.00 0.00 0.00; Zn 61: -0.14 1.75 -0.50; O 148: -1.01 1.06 1.18; Ga 22: -0.04 -0.05 2.40; O 78: -1.95 -1.46 -0.13; Zn 68: -0.60 -2.00 -1.32; O 152: 1.00 1.09 -2.05; Zn 39: -2.66 0.39 0.36; Ga 15: 2.20 -0.31 -1.68; O 139: 1.27 -1.90 -1.72; O 141: -0.60 -1.74 2.31; O 150: 3.05 0.26 -0.13; O 108: 1.56 0.97 2.60; O 87: 1.39 2.87 0.16; O 140: -1.25 -1.18 -3.05; Zn 30: -2.04 -2.71 1.42; O 84: -1.26 3.34 -0.94; Ga 10: 1.74 2.75 1.96; O 110: 2.67 -2.01 1.96; Zn 31: -1.47 2.63 2.48; Zn 53: 2.19 2.82 -1.80", "about_this_form": ["The film doesn't go back once this defect is undone, so its changes include a lasting rearrangement."], "O": "atom 148", "is": "the most changed O within 4 Å", "neighbours_(and_how_many_O_each_metal_has)": "Ga at 1.90 Å (4 O), Zn at 1.97 Å (4 O), Zn at 2.02 Å (4 O), Zn at 2.09 Å (4 O)", "from_the_defect_Å": 1.88, "in_the_perfect_film": "Ga at 1.90 Å (4 O), Zn at 1.99 Å (4 O), Zn at 2.02 Å (4 O), Zn at 2.10 Å (5 O)", "moved_from_there_Å": 1.22, "initial-state_shift_in_r²SCAN_eV": 1.2, "of_which_the_change_from_the_perfect_film_eV": 0.96, "absorption_in_the_perfect_film": {"cross-section_in_Mb_at_every_0.5_eV_from_528_eV": {"r²SCAN, whole hole": "0.00 0.00 0.00 0.00 0.00 0.00 0.01 0.05 0.13 0.30 0.53 0.72 0.89 1.02 1.06 1.05 0.96 0.86 0.82 0.84 0.92 0.87 0.74 0.65 0.54 0.45 0.41 0.43 0.46 0.45 0.44 0.44 0.43 0.42 0.42 0.41 0.37 0.32 0.29 0.29 0.29", "r²SCAN, half a hole": "0.00 0.00 0.00 0.00 0.00 0.01 0.04 0.10 0.20 0.34 0.48 0.60 0.73 0.87 1.03 1.13 1.11 1.00 0.89 0.94 1.07 1.07 1.08 0.97 0.74 0.59 0.55 0.56 0.57 0.57 0.57 0.55 0.53 0.54 0.54 0.50 0.43 0.38 0.36 0.34 0.34", "LAK, whole hole": "0.00 0.00 0.00 0.00 0.00 0.00 0.02 0.07 0.17 0.34 0.55 0.72 0.89 1.01 1.02 0.99 0.91 0.81 0.78 0.83 0.91 0.84 0.69 0.60 0.50 0.43 0.39 0.41 0.44 0.45 0.42 0.43 0.44 0.43 0.42 0.40 0.36 0.32 0.29 0.28 0.29"}, "peaks_in_eV_(and_Mb)": {"r²SCAN, whole hole": "535.2 (1.06), 538.1 (0.92), 542.1 (0.46)", "r²SCAN, half a hole": "535.6 (1.13), 538.2 (1.09)", "LAK, whole hole": "534.9 (1.02), 538.0 (0.91), 542.2 (0.45)"}, "edge_eV": {"r²SCAN, whole hole": 532.37, "r²SCAN, half a hole": 532.19, "LAK, whole hole": 532.27}, "mean_energy_eV": {"r²SCAN, whole hole": 538.7, "r²SCAN, half a hole": 539.05, "LAK, whole hole": 538.66}}, "absorption_with_the_defect": {"cross-section_in_Mb_at_every_0.5_eV_from_528_eV": {"r²SCAN, whole hole": "0.00 0.00 0.00 0.00 0.00 0.00 0.00 0.02 0.06 0.18 0.57 1.10 1.32 1.15 1.01 0.99 0.96 0.88 0.74 0.66 0.62 0.60 0.62 0.66 0.64 0.60 0.59 0.53 0.42 0.36 0.34 0.32 0.32 0.32 0.33 0.35 0.34 0.34 0.33 0.31 0.33", "r²SCAN, half a hole": "0.00 0.00 0.00 0.00 0.00 0.00 0.01 0.04 0.11 0.27 0.53 0.88 1.14 1.13 1.04 1.06 1.17 1.17 1.00 0.85 0.75 0.76 0.82 0.83 0.78 0.79 0.78 0.66 0.55 0.48 0.43 0.40 0.39 0.40 0.41 0.39 0.39 0.38 0.35 0.36 0.42", "LAK, whole hole": "0.00 0.00 0.00 0.00 0.00 0.00 0.01 0.04 0.09 0.26 0.72 1.18 1.21 0.99 0.93 0.95 0.91 0.83 0.70 0.64 0.61 0.59 0.61 0.65 0.62 0.59 0.59 0.51 0.40 0.35 0.32 0.30 0.30 0.31 0.32 0.34 0.33 0.33 0.32 0.30 0.33"}, "peaks_in_eV_(and_Mb)": {"r²SCAN, whole hole": "533.9 (1.32), 539.6 (0.66)", "r²SCAN, half a hole": "534.2 (1.17), 536.2 (1.20), 539.3 (0.84)", "LAK, whole hole": "533.7 (1.26), 539.6 (0.65), 545.7 (0.34)"}, "edge_eV": {"r²SCAN, whole hole": 532.63, "r²SCAN, half a hole": 532.46, "LAK, whole hole": 532.48}, "mean_energy_eV": {"r²SCAN, whole hole": 538.47, "r²SCAN, half a hole": 538.75, "LAK, whole hole": 538.39}}, "change_from_the_perfect_film_eV": {"edge": {"r²SCAN, whole hole": 0.26, "r²SCAN, half a hole": 0.27, "LAK, whole hole": 0.22}, "mean energy": {"r²SCAN, whole hole": -0.23, "r²SCAN, half a hole": -0.3, "LAK, whole hole": -0.27}}, "run_times": ["r²SCAN ground state, with core levels and field gradients, in VASP, 2 runs (153 to 154 atoms): 477 to 496 s each on 16 vCPUs (Intel Xeon).", "r²SCAN single point with a core hole, and its absorption at that density, in VASP, 2 runs (153 to 154 atoms): 1,594 to 1,998 s each on 16 vCPUs (AMD EPYC, Intel Xeon).", "r²SCAN single point with half a core hole, and its absorption at that density, in VASP, 2 runs (153 to 154 atoms): 1,754 to 1,799 s each on 16 vCPUs (AMD EPYC).", "LAK single point with a core hole, and its absorption at that density, in VASP, 2 runs (153 to 154 atoms): 1,575 to 1,730 s each on 16 vCPUs (AMD EPYC, Intel Xeon).", "LAK ground state, with core levels and field gradients, in VASP, 2 runs (153 to 154 atoms): 521 to 539 s each on 16 vCPUs (AMD EPYC, Intel Xeon)."]}